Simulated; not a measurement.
{"formula": "C9H8N4", "space_group": "P2_1", "property": "spin–orbit splittings at the band edges", "method": {"name": "r²SCAN with spin–orbit coupling", "program": "dft", "known_error": "In our tests on 11 semiconductors with no atom heavier than tellurium, r²SCAN's split-off energies were typically 5% under the measured ones (in Carrier and Wei, arXiv:cond-mat/0403409), while its gaps are usually too narrow, and its spin splittings have had only one test against measurement (Sakano et al., arXiv:1205.3005)."}, "notes": ["The bands, and so the gap, were made self-consistent with spin–orbit coupling, with no atom moved.", "Coordinates of k are in the reciprocal axes of the conventional cell.", "The remaining notes are on the crystal's structure and ground state.", "In a crystal of molecules, the gap in r²SCAN+rVV10 was typically 35 to 45% narrower than by G₀W₀ in our tests."], "values": {"r²SCAN_gap_without_the_coupling_eV": 2.18, "r²SCAN_gap_with_the_coupling_eV": 2.18, "valence_top_at": "near k = (0.21, 0.46, 0.04)", "conduction_bottom_at": "near k = (0.21, 0, 0.17)", "valence_spin_splitting_meV": 0, "conduction_spin_splitting_meV": 0}, "structure": {"cell": {"a": 7.204, "b": 4.437, "c": 12.685, "beta": 103.86}, "sites": [["C", "2a", 0.0277, 0, 0.3267], ["C", "2a", 0.0757, 0.9076, 0.8349], ["C", "2a", 0.0901, 0.7911, 0.4111], ["C", "2a", 0.1287, 0.1246, 0.9212], ["C", "2a", 0.1521, 0.0814, 0.2594], ["C", "2a", 0.199, 0.8211, 0.767], ["C", "2a", 0.2701, 0.6676, 0.4287], ["C", "2a", 0.3349, 0.948, 0.2778], ["C", "2a", 0.3922, 0.7451, 0.3612], ["H", "2a", -0.0067, 0.7316, 0.4613], ["H", "2a", 0.0224, 0.1758, 0.967], ["H", "2a", 0.2553, 0.4277, 0.0847], ["H", "2a", 0.3394, 0.9247, 0.7795], ["H", "2a", 0.3181, 0.5106, 0.495], ["H", "2a", 0.4282, 1.0099, 0.2256], ["H", "2a", 0.4684, 0.5279, 0.0465], ["H", "2a", 0.4671, 0.1429, 0.6245], ["N", "2a", 0.0967, 0.286, 0.1788], ["N", "2a", 0.1506, 0.6231, 0.6893], ["N", "2a", 0.2949, 0.2538, 0.9441], ["N", "2a", 0.3324, 0.4469, 0.0263]], "relaxed_in": "r²SCAN+rVV10", "starting_structure": "a measured one from the Crystallography Open Database"}, "ground_state": {"method": "r²SCAN+rVV10", "program": "dft", "energy_above_hull_meV_per_atom": 244, "magnetic_order": "none"}, "notes_on_the_results": {"notes": ["Without the coupling, neither edge is a threefold level that lies clear of the other bands, so no split-off energy is given.", "Spins at the valence edge: the band's two branches lie within 1 meV of each other. The edge is a valley away from the k-points at which time reversal makes them meet, so it has no linear coefficient.", "Spins at the conduction edge: the band's two branches lie within 1 meV of each other. The edge is a valley away from the k-points at which time reversal makes them meet, so it has no linear coefficient."]}, "run_times": {"this_property": ["r²SCAN single point (42 atoms, 30 k-points): 25 s on 4 vCPUs (Intel Xeon).", "r²SCAN single point (42 atoms, 100 k-points): 14 s on 16 vCPUs (Intel Xeon).", "r²SCAN single point with band energies, 3 runs (42 atoms, 30 k-points): from 14 s (bands at 10 k-points) to 30 s (bands at 54 k-points) on 16 vCPUs (Intel Xeon), summing to 68 s.", "r²SCAN+SOC single point with band energies (42 atoms, 30 k-points, with a search for the band edges over many further k-points): 2.9 min on 16 vCPUs (Intel Xeon).", "Together these used 70 vCPU-minutes."]}}